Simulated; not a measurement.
{"formula": "Sn3Sb", "space_group": "C222", "property": "optical response and colour of a metal", "method": {"name": "r²SCAN+rVV10", "program": "dft", "known_error": "In our tests on 21 metals, its reflectance near 633 nm missed the measured one by 4 percentage points in the median, but by 19 to 28 in copper, TiN and AuAl₂, and in an earlier test by 38 in VN."}, "notes": ["The spectrum is that of independent particles, without local fields or spin–orbit coupling. The free electrons' damping isn't calculated, but taken as 0.1 eV. The transitions between bands are smeared by 0.1 eV, and their lifetimes, which would smooth peaks and dips, are left out.", "A reflectance is a flat surface's at normal incidence, and the colour is that of its mirror reflection in daylight. They and ε are means over polarisations. The film is free-standing and has that mean ε, and the sunlight is AM1.5G. The sphere is far smaller than the wavelength, and a value for a range is a mean over photon energy.", "The lowest plasmon is taken as the first energy at which ε₁ rises through zero with an ε₂ under 2, or under 5 if that zero is sharp. The strongest peak of energy loss can lie far higher. Over 8 eV ε₁ often grazes zero, so the plasmon can be many eV wide, and another zero could have counted. Its energy hasn't been tested against measurement."], "structure": {"cell": {"a": 3.163, "b": 8.358, "c": 8.338}, "sites": [["Sn", "2a", 0, 0, 0], ["Sn", "4k", 0.25, 0.25, 0.2466], ["Sb", "2c", 0.5, 0, 0.5]], "relaxed_in": "r²SCAN+rVV10", "starting_structure": "a calculated one from the Alexandria database"}, "values": {"unscreened_plasma_energy_of_free_electrons_eV": 8.47, "least_unscreened_plasma_energy_over_polarisations_eV": 8.06, "polarisation_of_plasmon_and_onset": "none, as they are those of the mean ε", "lowest_plasmon_eV": 14.26, "interband_onset_eV": null, "reflectance_percent": {"450 nm": 83, "550 nm": 83, "633 nm": 83, "650 nm": 83}, "permittivity_at_633_nm": {"ε1": -34, "ε2": 24}, "interband_ε2": {"0.5 eV": 92, "0.75 eV": 52, "1 eV": 53, "1.25 eV": 58, "1.5 eV": 40, "2 eV": 22, "3 eV": 6.8, "5 eV": 4.7}, "plasmonic_quality_−ε1/ε2_at_633_nm": 1.4, "colour_CIELAB": {"L*": 93, "a*": 0, "b*": 1, "C*": 1}, "sunlight_absorbed_by_an_opaque_piece_percent": 17, "daylight_through_a_10_nm_film_percent": 14, "width_of_hyperbolic_range_eV": 0.0, "absorption_of_a_small_sphere_in_water_um2_per_um3": {"400 to 700 nm": 7.0, "700 to 1350 nm": 1.7}, "mean_interband_ε2_from_800_to_2500_nm": 56}, "ground_state": {"method": "r²SCAN+rVV10", "program": "dft", "energy_above_hull_meV_per_atom": 83, "magnetic_order": "none"}, "notes_on_the_results": {"notes": ["The free electrons' plasma energy is 8.47 eV (8.1 along a, 8.7 along b and 8.7 along c). With the transitions between bands, the lowest plasmon lies at 14.26 eV, where the mean ε₁ rises through zero and ε₂, with the free electrons' part, is 0.21.", "Up to 8 eV, the mean ε₂ of the transitions between bands has a local peak of 8.9 at 3.7 eV. It is already over 1 at 0.3 eV, the lowest energy that is looked at, so no onset is given. A clear window, in which it stays under 1 just above the plasmon, is looked for only where the plasmon lies under 5 eV.", "At 633 nm, depending on the polarisation, it reflects 81% along a, 85% along b and 85% along c, a contrast of 4 points.", "The absorption of a small sphere of it in water has no strong, clear peak between 0.5 and 5 eV, but rises to 76 μm² per μm³ by 5 eV. The sphere's plasmon needs ε₁ near −3.5 and a small ε₂."]}, "run_times": {"this_property": ["r²SCAN+rVV10 single point with independent-particle optics (4 atoms, 640 k-points, 320-point k-mesh for the optics, 62 bands, k·p interpolation between the k-points): 1.7 min on 4 vCPUs (Intel Xeon)."]}}